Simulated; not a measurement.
{"formula": "C17H14FeO3", "space_group": "P-1", "property": "spin–orbit splittings at the band edges", "method": {"name": "r²SCAN with spin–orbit coupling", "program": "dft", "known_error": "In our tests on 11 semiconductors with no atom heavier than tellurium, r²SCAN's split-off energies were typically 5% under the measured ones (in Carrier and Wei, arXiv:cond-mat/0403409), while its gaps are usually too narrow, and its spin splittings have had only one test against measurement (Sakano et al., arXiv:1205.3005)."}, "notes": ["The bands, and so the gap, were made self-consistent with spin–orbit coupling, with no atom moved.", "The crystal has an inversion, which with time reversal keeps every level twofold, so no band's spins are split.", "Coordinates of k are in the reciprocal axes of the conventional cell.", "The remaining notes are on the crystal's structure and ground state.", "In a crystal of molecules, the gap in r²SCAN+rVV10 was typically 35 to 45% narrower than by G₀W₀ in our tests."], "structure": {"cell": {"a": 7.597, "b": 8.015, "c": 11.819, "alpha": 98.35, "beta": 103.78, "gamma": 102.63}, "sites": [["Fe", "2i", 0.1813, 0.426, 0.2762], ["H", "2i", -0.0128, 0.925, 0.1356], ["H", "2i", 0.0379, 0.2085, 0.0508], ["H", "2i", 0.0716, 0.9446, 0.3383], ["H", "2i", 0.1253, 0.6595, 0.6323], ["H", "2i", 0.1249, 0.3711, 0.5467], ["H", "2i", 0.1912, 0.6834, 0.8561], ["H", "2i", 0.1699, 0.4031, 0.7346], ["H", "2i", 0.2218, 0.0226, 0.147], ["H", "2i", 0.2625, 0.4401, 0.9522], ["H", "2i", 0.2993, 0.0661, 0.3516], ["H", "2i", 0.299, 0.0606, 0.5321], ["H", "2i", 0.4498, -0.0054, 0.7058], ["H", "2i", 0.4498, 0.257, 0.0492], ["H", "2i", 0.4563, 0.9666, 0.0757], ["C", "2i", 0.0451, 0.7197, 0.6823], ["C", "2i", 0.0454, 0.1978, 0.1421], ["C", "2i", 0.0821, 0.7335, 0.8064], ["C", "2i", 0.1031, 0.0415, 0.1795], ["C", "2i", 0.1097, 0.22, 0.3759], ["C", "2i", 0.1511, 0.0594, 0.3147], ["C", "2i", 0.1668, 0.2614, 0.5054], ["C", "2i", 0.1626, 0.5601, 0.1711], ["C", "2i", 0.2445, 0.6079, 0.3954], ["C", "2i", 0.2583, 0.1699, 0.5745], ["C", "2i", 0.2537, 0.3228, 0.7754], ["C", "2i", 0.3075, 0.1986, 0.7037], ["C", "2i", 0.3048, 0.3432, 0.8982], ["C", "2i", 0.398, 0.3801, 0.282], ["C", "2i", 0.4107, 0.0939, 0.7601], ["C", "2i", 0.4095, 0.2393, 0.9529], ["C", "2i", 0.4613, 0.1142, 0.883], ["O", "2i", 0.1476, 0.643, 0.0994], ["O", "2i", 0.2921, 0.7305, 0.4708], ["O", "2i", 0.4659, 0.6614, 0.7173]], "relaxed_in": "r²SCAN+rVV10", "starting_structure": "a measured one from the Crystallography Open Database"}, "values": {"r²SCAN_gap_without_the_coupling_eV": 2.56, "r²SCAN_gap_with_the_coupling_eV": 2.56, "valence_top_at": "near k = (−0.33, 0.17, 0.25)", "conduction_bottom_at": "Γ", "valence_spin_splitting_meV": 0, "valence_spin_splitting_coefficient_α_eV_Å": 0, "conduction_spin_splitting_meV": 0, "conduction_spin_splitting_coefficient_α_eV_Å": 0}, "ground_state": {"method": "r²SCAN+rVV10", "program": "dft", "energy_above_hull_meV_per_atom": 218, "magnetic_order": "none"}, "notes_on_the_results": {"notes": ["Without the coupling, neither edge is a threefold level that lies clear of the other bands, so no split-off energy is given.", "The remaining notes are on the crystal's structure and ground state.", "Its volume ends 8% smaller than in the measured structure from which it began. The calculation leaves out thermal and zero-point expansion."]}, "run_times": {"this_property": ["r²SCAN single point, 2 runs (70 atoms): 10 s (18 k-points) and 36 s (75 k-points) on 16 vCPUs.", "r²SCAN single point with band energies, 2 runs (70 atoms, 18 k-points): 13 s (bands at 37 k-points) and 29 s (bands at 77 k-points) on 16 vCPUs (AMD EPYC).", "r²SCAN+SOC single point with band energies (70 atoms, 18 k-points, with a search for the band edges over many further k-points): 27 s on 16 vCPUs (AMD EPYC).", "Together these used 31 vCPU-minutes."]}}